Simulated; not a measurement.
{"formula": "Ta2B", "space_group": "I4/mcm", "property": "barrier to an atom's migration", "of": {"atom": "Ta", "mechanism": "vacancy", "path": "the easiest"}, "method": {"name": "a search for hops in the learned potential PET-MAD, which gave no path to be calculated in r²SCAN", "program": "UPET 0.3.1 and ASE 3.30", "known_error": "For vacancies in eight pure metals in our tests, plain r²SCAN missed measured barriers by 0.12 eV on average."}, "notes": ["Within one search, any second potential only recalculates the energies, with no atom moved, and its figures aren't given here.", "The values leave out spin–orbit coupling."], "values": {"barrier_eV": null}, "structure": {"cell": {"a": 5.787, "c": 4.865}, "sites": [["Ta", "8h", 0.1667, 0.6667, 0], ["B", "4a", 0, 0, 0.25]], "relaxed_in": "r²SCAN", "starting_structure": "a measured one from the Crystallography Open Database"}, "ground_state": {"method": "r²SCAN", "program": "dft", "energy_above_hull_meV_per_atom": 33, "magnetic_order": "none"}, "notes_on_the_results": {"notes": ["No barrier is given, since the perfect crystal is unstable in the learned potential PET-MAD: relaxed from small random shifts, its atoms end up to 0.3 Å from their sites, and its energy falls by 27 meV per atom, which is too far for the search to follow hops between those sites. That rests on structures that the potential relaxed and DFT didn't."]}, "run_times": {"this_property": ["The learned potential PET-MAD, relaxations and nudged elastic bands for a vacancy's hops, unfinished (47 atoms): 15 s on 16 vCPUs (Intel Xeon)."]}}